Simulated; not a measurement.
{"formula": "NH4CN7", "space_group": "P2_1", "property": "relaxed structure and formation energy", "method": {"name": "r²SCAN+rVV10", "program": "dft", "known_error": "On molecular and organic crystals with hydrogen in our tests, none with a Hubbard U, it put 14 formation energies 0.1 eV per atom below their measured enthalpies, and made volumes 5% too small, on average. Its competing phases and elements may have used any of our builds. Put on one zero, their energies agreed within 0.13 meV per atom in nine of ten, but about one magnetic run in fifty ended in another state."}, "notes": ["The hull is built from a list of measured and predicted phases of these elements, in the same method. Most of those were relaxed by a learned potential and then loosely by DFT, which in a few left the potential's cell as it was.", "The formation energy leaves out zero-point energy, which matters with so much hydrogen, and in our tests those of compounds rich in N–H bonds lay 0.06 to 0.19 eV per atom below their measured enthalpies.", "The cohesive energy is relative to free atoms, and not to free molecules.", "An organic compound can lie far above the hull and still keep, since its bonds change only over high barriers.", "A label such as H1 counts that element's sites, in the structure's order.", "The formation energy is relative to graphite, H₂ molecules and N₂ molecules.", "Our list of phases has no other structure of this formula, so none was compared.", "In a crystal of molecules, the gap in r²SCAN+rVV10 was typically 35 to 45% narrower than by G₀W₀ in our tests."], "structure": {"cell": {"a": 3.695, "b": 6.914, "c": 9.856, "beta": 100.37}, "sites": [["C", "2a", 0.0405, 0, 0.2218], ["H", "2a", 0.3569, 0.8019, 0.6493], ["H", "2a", 0.2983, 0.4374, 0.2669], ["H", "2a", 0.3387, 0.047, 0.6404], ["H", "2a", 0.3597, 0.4245, 0.4406], ["N", "2a", 0.0579, 0.8076, 0.2265], ["N", "2a", 0.0579, 0.2644, 0.6561], ["N", "2a", 0.0805, 0.5768, 0.6703], ["N", "2a", 0.1348, 0.1179, 0.1191], ["N", "2a", 0.1407, 0.4228, 0.5953], ["N", "2a", 0.2574, 0.0351, 0.0265], ["N", "2a", 0.3729, 0.9807, 0.9351], ["N", "2a", 0.4892, 0.4269, 0.3549]], "relaxed_in": "r²SCAN+rVV10", "before_relaxation": {"source": "a measured one from the Crystallography Open Database", "space_group": "P2_1", "cell": {"a": 3.91, "b": 6.914, "c": 9.913, "beta": 99.18}, "sites": [["C", "2a", 0.0377, 0, 0.2229], ["H", "2a", 0.347, 0.8044, 0.658], ["H", "2a", 0.353, 0.4504, 0.276], ["H", "2a", 0.367, 0.0244, 0.638], ["H", "2a", 0.39, 0.4064, 0.428], ["N", "2a", 0.0586, 0.8101, 0.2256], ["N", "2a", 0.0676, 0.2628, 0.6588], ["N", "2a", 0.0862, 0.5772, 0.671], ["N", "2a", 0.1389, 0.1235, 0.1243], ["N", "2a", 0.151, 0.4191, 0.5975], ["N", "2a", 0.2634, 0.0382, 0.0321], ["N", "2a", 0.3822, 0.9834, 0.9433], ["N", "2a", 0.4975, 0.4235, 0.3572]]}}, "values": {"formation_energy_eV_per_atom": 0.128, "energy_above_hull_meV_per_atom": 311, "cohesive_energy_eV_per_atom": 4.14, "band_gap_eV": 3.76, "gap_is_direct": false, "least_direct_gap_eV": 3.78, "density_g_per_cm3": 1.72, "volume_Å3_per_atom": 9.53, "magnetic_order": "none", "dimensions_of_bonding": 0, "is_polar": true, "nearest_neighbours_Å": {"H–N": 1.02, "N–N": 1.13, "C–N": 1.33}, "neighbours": {"C": "3 N (1 at 1.33, 1 at 1.34 and 1 at 1.39 Å)", "H1, H3 and H4": "1 N at 1.04 Å, facing 1 N at 1.85 to 1.89 Å (N–H···N 173 to 179°)", "H2": "1 N at 1.02 Å, facing 1 N at 2.66 Å (N–H···N 118°)", "N1, N3 and N4": "1 C at 1.33 to 1.39 Å and 1 N at 1.23 to 1.34 Å (C–N–N 103 to 116°)", "N2 and N5": "2 N at 1.31 to 1.34 Å (110° apart)", "N6": "2 N at 1.13 and 1.23 Å (172° apart)", "N7": "1 N at 1.13 Å", "N8": "4 H (1 at 1.02 and 3 at 1.04 Å)"}, "lowest_mixture_of_other_formulas": [{"formula": "N2", "space_group": "P4_2/mnm", "share_of_atoms": 0.41, "formation_energy_eV_per_atom": -0.047, "structure_is_from": "the Materials Project"}, {"formula": "C3H6N6", "space_group": "P2_1/c", "share_of_atoms": 0.385, "formation_energy_eV_per_atom": -0.23}, {"formula": "NH3", "space_group": "P2_13", "share_of_atoms": 0.205, "formation_energy_eV_per_atom": -0.365, "structure_is_from": "the Materials Project"}], "energy_above_that_mixture_meV_per_atom": 311}, "measured": ["Measured at 200 K: a = 3.910 Å, b = 6.914 Å, c = 9.913 Å and β = 99.18° (Journal of the American Chemical Society, 2009; COD 4103805). The relaxed volume is 6.4% smaller. In the measured cell, the relaxed fractional coordinates put every atom but H within 0.09 Å of its measured place, and every H within 0.24 Å. A measured place of H is often rough, above all where it was found with X-rays, which hardly see H and put it too near the atom that it is bonded to.", "Measured: volume 10.18 Å³/atom (200 K, diffraction)."], "notes_on_the_results": {"notes": ["DFT reaches this structure both by itself and after a learned potential has taken the relaxation's first steps. No distortion of lower symmetry was looked for, except any that an order of spins or orbitals brings, so the crystal may be unstable against one.", "Its volume ends 6% smaller than in the measured structure from which it began. The calculation leaves out thermal and zero-point expansion.", "The strongest bonds, judged by their lengths, form separate CN₇ and NH₄ groups, and the shortest contact between those is H–N at 1.85 Å. Between atoms other than H it is N–N at 2.88 Å.", "No moments survive from a start with parallel spins.", "The band gap is indirect, from the zone-boundary point k = (0.5, 0, 0) to a point near k = (0.25, 0, 0.33). The least direct gap lies at the zone-boundary point k = (0.5, 0, 0). Here k is in the reciprocal axes of the conventional cell."]}, "run_times": {"relaxation_and_ground_state": ["The learned potential PET-MAD, first guess at the structure, which DFT may not use (26 atoms): 15 s on 4 vCPUs (AMD EPYC).", "r²SCAN+rVV10 single point, 2 runs (26 atoms, 36 k-points, spin-polarised): 7 s each on 16 vCPUs (AMD EPYC).", "r²SCAN+rVV10 relaxation, 5 runs (26 atoms): from 7 s (24 k-points, 2 steps) to 22 s (36 k-points, 14 steps) on 16 vCPUs (AMD EPYC), summing to 64 s.", "r²SCAN+rVV10 single point with band energies, 3 runs (26 atoms, 36 k-points): from 7 s (bands at 26 k-points) to 14 s (bands at 103 k-points) on 16 vCPUs (AMD EPYC), summing to 29 s.", "Together these used 30 vCPU-minutes."]}}